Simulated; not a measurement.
{"material": "amorphous SiO₂/largely crystalline HfO₂ with an oxide layer of 50% Ba and 50% Y, at 3.6×10¹⁴ cations/cm²", "family": "thinner and thicker dipole layers between amorphous silica and largely crystalline hafnia", "design": {"dopant": "Y", "codopant": "Ba", "share": 50, "cations": 4}, "added_cations_1e14_per_cm2": {"Ba": 1.81, "Y": 1.81}, "method": "Learned potentials made this structure. NEP89 quenched the two films, and PET-MAD relaxed them, and then, with every mass set to 25 u, melted the middle of the stack at 5000 K, held it at 3200 K for 4.5 ps, cooled it to 1400 K in 9 ps and then to 100 K, and relaxed it. r²SCAN at 500 eV (PAW, Γ point, dipole correction) then relaxed it for up to 12 steps, towards 0.12 eV/Å. Atoms tagged 0 stayed where the potentials put them, and those tagged 2 moved as one body. The undoped stacks' and crystalline oxides' values were calculated beforehand in the DFT code, with the same PAW files. A threshold shift is the vacuum step of a blank, which is the same stack with a layer of HfO₂, less this stack's. The blank's layer has as many cations as this one. What HSE06 adds to the blank is taken from a blank with eight. No cell was tested for whether bonds still join the silica to the hafnia.", "check_against_measurements": "At this dose the method failed its check. With La, Al and Y, mean shifts from the blank were 0.165 V off, where predicting no shift gives 0.166, though the three came out in the measured order. From the stack with no layer, which wasn't the check's zero, they were 0.05 V off. The measured values were interpolated or scaled from other doses, and the other elements and quantities are unchecked at this one. No measured shift was compared for Ba. Measured with Y alone, in other stacks: −0.14 V for 0.1 nm of its oxide, and −0.22 V for 0.7 nm (Zheng et al., IEEE Transactions on Electron Devices, 2022).", "limits": "There is no silicon channel, gate metal or fixed charge, and the layer was put at the interface by hand. The potentials have no explicit long-range electrostatics. PET-MAD's energies favour large dipoles more than r²SCAN's do, so it probably exaggerates differences between layers. The slab's free faces can set its gap. The melt's height is fixed by an assumed volume for each oxide, which the added thickness mostly repeats.", "note": "This is one small glass. Its step scatters from glass to glass by 0.6 to 1.2 V, depending on the layer, so only the mean of many is a prediction. A state's shares are as the DFT code divides it among the atoms, and another division would give other shares.", "zero_of_the_shifts": "The blank only adds HfO₂ to HfO₂, which should shift nothing, yet its vacuum step lies 0.21 ± 0.05 V from that of the stack with no layer, for an unknown cause. So the zero of these shifts is unsure by about that much, and those from the blank were mostly more negative than the measured ones.", "threshold_shift_of_all_cells_V": {"mean": -0.535, "standard_error": 0.074, "cells": 128, "mean_from_the_stack_with_no_layer": -0.322}, "r2SCAN": {"vacuum_step_hafnia_less_silica_eV": -1.061, "slab_gap_eV": 3.542, "highest_filled_state_shares": {"O": 0.96, "Si": 0.03, "Hf": 0.0, "Y": 0.01, "Ba": 0.01}, "lowest_empty_state_shares": {"O": 0.4, "Si": 0.0, "Hf": 0.59, "Y": 0.0, "Ba": 0.0}, "threshold_shift_V": 0.397, "largest_force_left_eV_per_angstrom": 0.116, "dopants": {"Ba": {"effective_coordination_number": 6.03, "oxygen_bond_angstrom": 2.803, "share_of_its_oxygens_on_Si": 0.73, "share_of_its_oxygens_on_Hf": 0.55}, "Y": {"effective_coordination_number": 5.14, "oxygen_bond_angstrom": 2.233, "share_of_its_oxygens_on_Si": 0.82, "share_of_its_oxygens_on_Hf": 0.36}}, "Si_O_Si_bridges": 40, "oxygens_on_one_Si": 16, "O_O_bonds": 0}, "structure_from_the_learned_potentials": {"cell_angstrom": [10.5, 10.5, 28.0], "elements": "O Si Si O Si Si O O O O O O O O Si Si O Si O O Si O Si O O O O O O O O O Si Si Si Si O Si O O O O O O O O O Si Si Si O O Si O Si Si Si O O Si O Si O O O O O O O O Si O O O O Hf O Hf Hf O O Hf O O Hf O O O O O O O O O Hf O O O O Hf Hf O Hf Hf Hf O O Hf O Hf O O Hf Hf Hf O Hf O Hf Hf O Hf O O O O O O O O O O O O Hf O O Hf O O Hf Hf O O Y O O O O O Ba Ba Y", "tags": "001111010100100111101010100001111000001110011111100001000101111000001001212112212111211222221112121212211222212222211212111111122121111222211212111111111", "positions_angstrom": [[3.792, 8.636, 7.726], [7.759, 6.128, 5.993], [8.544, 1.096, 8.773], [5.606, 0.217, 10.661], [10.256, 8.87, 8.873], [0.39, 8.738, 11.942], [2.529, 9.743, 5.797], [4.238, 5.111, 9.923], [0.84, 8.974, 7.6], [9.519, 7.432, 8.935], [9.82, 1.981, 8.129], [0.315, 0.647, 6.109], [0.428, 8.987, 10.335], [5.934, 2.507, 5.703], [5.158, 8.145, 8.468], [6.626, 1.105, 14.89], [9.55, 5.804, 12.215], [3.151, 1.086, 9.148], [2.519, 2.26, 10.081], [5.305, 6.587, 8.085], [1.252, 0.868, 13.56], [7.894, 6.068, 7.604], [4.807, 4.131, 11.108], [7.062, 10.428, 5.657], [5.482, 2.839, 10.39], [6.581, 5.103, 5.545], [7.075, 1.338, 7.855], [5.059, 8.904, 5.42], [7.426, 7.683, 5.584], [5.106, 8.318, 10.062], [1.409, 7.613, 12.531], [7.632, 1.48, 10.043], [9.768, 4.51, 11.293], [0.003, 4.905, 6.132], [1.467, 10.311, 6.882], [2.9, 5.617, 5.926], [6.392, 8.9, 7.725], [5.436, 4.038, 6.01], [2.806, 4.237, 16.865], [4.045, 9.063, 12.295], [9.061, 3.218, 11.901], [0.161, 3.307, 5.979], [8.515, 2.015, 5.806], [5.958, 4.771, 12.016], [1.205, 10.054, 12.562], [0.88, 4.144, 11.065], [3.443, 3.79, 11.938], [7.208, 6.378, 15.093], [5.932, 1.474, 9.652], [7.073, 1.446, 6.236], [10.377, 5.223, 7.731], [4.625, 1.343, 8.434], [3.629, 8.592, 6.09], [8.959, 4.966, 9.882], [6.535, 8.962, 6.086], [9.963, 1.967, 6.509], [4.356, 5.309, 8.35], [1.591, 2.167, 12.668], [9.2, 5.596, 5.411], [2.068, 3.086, 11.41], [3.167, 10.234, 10.06], [4.429, 9.621, 10.865], [9.122, 10.072, 8.735], [1.372, 5.433, 5.458], [4.016, 4.548, 5.339], [2.956, 5.472, 7.552], [5.168, 4.098, 7.626], [2.117, 0.875, 7.956], [8.462, 7.398, 15.477], [3.246, 7.139, 5.518], [9.157, 5.873, 8.584], [7.778, 5.06, 14.458], [4.346, 7.55, 22.661], [10.444, 0.955, 14.45], [0.849, 10.364, 22.616], [6.169, 0.096, 18.564], [4.501, 1.066, 18.218], [0.848, 3.744, 21.126], [4.349, 8.996, 21.139], [7.664, 1.196, 18.026], [6.1, 5.159, 20.644], [2.683, 5.421, 18.527], [6.134, 3.782, 16.995], [4.406, 9.227, 14.994], [4.348, 3.743, 21.128], [5.995, 7.136, 14.352], [2.542, 0.296, 14.434], [6.1, 10.409, 20.654], [0.848, 5.109, 22.601], [7.846, 10.363, 22.615], [7.85, 5.11, 22.601], [2.598, 5.158, 20.645], [9.923, 3.975, 16.414], [10.072, 1.748, 17.754], [1.15, 8.436, 17.206], [7.846, 2.306, 22.657], [7.879, 9.347, 19.05], [7.846, 7.55, 22.66], [3.112, 7.008, 14.902], [6.097, 6.405, 22.231], [6.24, 5.27, 18.489], [4.346, 2.304, 22.659], [0.848, 8.997, 21.141], [0.995, 3.062, 17.205], [8.267, 3.003, 17.136], [2.599, 2.629, 20.844], [9.598, 7.883, 20.849], [7.848, 8.996, 21.14], [9.597, 10.409, 20.659], [4.357, 2.892, 17.262], [6.097, 7.882, 20.848], [2.597, 10.41, 20.657], [9.597, 6.404, 22.231], [9.596, 1.162, 22.24], [2.598, 6.405, 22.231], [9.52, 9.183, 17.055], [4.63, 7.523, 16.028], [0.848, 2.306, 22.656], [9.552, 0.031, 18.598], [6.097, 1.158, 22.238], [7.685, 2.305, 15.346], [7.736, 8.017, 17.406], [7.747, 3.902, 18.916], [6.306, 1.488, 13.379], [1.189, 3.888, 18.944], [5.902, 8.97, 17.4], [4.386, 3.964, 18.992], [9.597, 2.63, 20.845], [4.352, 10.362, 22.613], [2.509, 1.764, 16.694], [4.349, 5.109, 22.601], [0.715, 9.425, 18.945], [6.478, 6.38, 16.593], [0.918, 8.597, 15.198], [3.632, 0.148, 16.176], [9.599, 5.158, 20.644], [6.096, 2.63, 20.845], [7.847, 3.745, 21.126], [2.598, 7.884, 20.849], [1.293, 6.592, 17.732], [2.708, 8.68, 13.77], [2.598, 1.16, 22.239], [7.658, 6.675, 18.754], [0.848, 7.55, 22.66], [9.349, 9.58, 14.7], [9.419, 8.718, 12.62], [4.356, 6.426, 17.957], [3.054, 9.001, 17.19], [7.333, 10.192, 15.192], [5.244, 1.383, 15.831], [0.297, 5.899, 14.375], [7.242, 7.132, 11.9], [7.352, 3.343, 13.117]]}, "structure_after_r2SCAN": {"cell_angstrom": [10.5, 10.5, 28.0], "elements": "O Si Si O Si Si O O O O O O O O Si Si O Si O O Si O Si O O O O O O O O O Si Si Si Si O Si O O O O O O O O O Si Si Si O O Si O Si Si Si O O Si O Si O O O O O O O O Si O O O O Hf O Hf Hf O O Hf O O Hf O O O O O O O O O Hf O O O O Hf Hf O Hf Hf Hf O O Hf O Hf O O Hf Hf Hf O Hf O Hf Hf O Hf O O O O O O O O O O O O Hf O O Hf O O Hf Hf O O Y O O O O O Ba Ba Y", "tags": "001111010100100111101010100001111000001110011111100001000101111000001001212112212111211222221112121212211222212222211212111111122121111222211212111111111", "positions_angstrom": [[3.792, 8.636, 7.726], [7.759, 6.128, 5.993], [8.557, 1.103, 8.775], [5.662, 0.269, 10.617], [10.259, 8.883, 8.866], [0.46, 8.934, 11.925], [2.529, 9.743, 5.797], [4.244, 5.153, 9.92], [0.84, 8.974, 7.6], [9.526, 7.44, 8.948], [9.82, 1.981, 8.129], [0.315, 0.647, 6.109], [0.45, 9.079, 10.308], [5.934, 2.507, 5.703], [5.158, 8.145, 8.468], [6.798, 1.493, 14.897], [9.698, 5.971, 12.107], [3.16, 1.126, 9.135], [2.569, 2.35, 10.024], [5.305, 6.587, 8.085], [1.287, 1.134, 13.5], [7.894, 6.068, 7.604], [4.902, 4.198, 11.074], [7.062, 10.428, 5.657], [5.54, 2.918, 10.313], [6.581, 5.103, 5.545], [7.075, 1.338, 7.855], [5.059, 8.904, 5.42], [7.426, 7.683, 5.584], [5.116, 8.36, 10.054], [1.521, 7.867, 12.529], [7.676, 1.547, 10.032], [9.914, 4.637, 11.248], [0.003, 4.905, 6.132], [1.467, 10.311, 6.882], [2.9, 5.617, 5.926], [6.392, 8.9, 7.725], [5.436, 4.038, 6.01], [2.954, 4.715, 16.792], [4.125, 9.209, 12.292], [9.267, 3.361, 11.947], [0.161, 3.307, 5.979], [8.515, 2.015, 5.806], [6.061, 4.893, 11.932], [1.205, 10.307, 12.516], [1.012, 4.32, 10.915], [3.553, 3.846, 11.918], [7.318, 6.825, 15.031], [5.968, 1.528, 9.613], [7.073, 1.446, 6.236], [10.377, 5.223, 7.731], [4.625, 1.343, 8.434], [3.629, 8.592, 6.09], [8.972, 4.98, 9.883], [6.535, 8.962, 6.086], [9.963, 1.967, 6.509], [4.356, 5.309, 8.35], [1.603, 2.4, 12.582], [9.2, 5.596, 5.411], [2.16, 3.241, 11.321], [3.188, 10.294, 10.072], [4.476, 9.692, 10.835], [9.106, 10.068, 8.721], [1.372, 5.433, 5.458], [4.016, 4.548, 5.339], [2.956, 5.472, 7.552], [5.168, 4.098, 7.626], [2.117, 0.875, 7.956], [8.582, 7.817, 15.438], [3.246, 7.139, 5.518], [9.157, 5.873, 8.584], [7.881, 5.522, 14.348], [4.502, 8.099, 22.578], [10.504, 1.267, 14.416], [1.004, 10.913, 22.533], [6.308, 0.609, 18.485], [4.637, 1.572, 18.146], [1.004, 4.293, 21.043], [4.504, 9.545, 21.056], [7.819, 1.711, 17.997], [6.256, 5.708, 20.561], [2.833, 5.897, 18.45], [6.28, 4.257, 16.919], [4.516, 9.653, 14.929], [4.503, 4.292, 21.045], [6.117, 7.578, 14.276], [2.6, 0.615, 14.356], [6.256, 10.958, 20.571], [1.003, 5.658, 22.518], [8.001, 10.912, 22.532], [8.006, 5.659, 22.518], [2.754, 5.707, 20.562], [10.082, 4.435, 16.324], [10.235, 2.244, 17.708], [1.248, 8.89, 17.146], [8.001, 2.855, 22.574], [8.017, 9.861, 18.965], [8.001, 8.099, 22.576], [3.24, 7.381, 14.929], [6.253, 6.954, 22.148], [6.378, 5.765, 18.412], [4.502, 2.853, 22.576], [1.004, 9.546, 21.058], [1.156, 3.537, 17.128], [8.425, 3.479, 17.096], [2.754, 3.178, 20.76], [9.754, 8.432, 20.766], [8.004, 9.546, 21.057], [9.752, 10.958, 20.576], [4.505, 3.37, 17.171], [6.253, 8.432, 20.765], [2.753, 10.959, 20.573], [9.753, 6.953, 22.148], [9.752, 1.711, 22.157], [2.753, 6.954, 22.148], [9.663, 9.632, 16.992], [4.762, 7.981, 15.991], [1.004, 2.855, 22.572], [9.698, 0.516, 18.514], [6.253, 1.707, 22.155], [7.828, 2.731, 15.322], [7.841, 8.524, 17.341], [7.905, 4.431, 18.832], [6.549, 1.782, 13.351], [1.346, 4.378, 18.864], [5.982, 9.448, 17.391], [4.542, 4.459, 18.905], [9.752, 3.18, 20.762], [4.508, 10.911, 22.53], [2.651, 2.243, 16.545], [4.504, 5.658, 22.518], [0.863, 9.929, 18.87], [6.59, 6.848, 16.528], [0.99, 8.941, 15.134], [3.749, 0.61, 16.077], [9.754, 5.707, 20.56], [6.252, 3.179, 20.762], [8.002, 4.294, 21.043], [2.754, 8.433, 20.766], [1.433, 7.074, 17.708], [2.788, 8.989, 13.77], [2.753, 1.709, 22.156], [7.777, 7.192, 18.683], [1.004, 8.099, 22.577], [9.426, 9.903, 14.62], [9.497, 8.874, 12.616], [4.497, 6.932, 17.925], [3.135, 9.486, 17.1], [7.485, 10.604, 15.331], [5.391, 1.817, 15.762], [0.306, 6.283, 14.363], [7.368, 7.263, 11.8], [7.549, 3.664, 13.113]]}, "run_times": ["melt and quench of 2 cells with the learned potential PET-MAD, 64 runs (153 atoms): 1,870 to 5,090 s each on 4 vCPUs (AMD EPYC, Intel Xeon).", "r²SCAN relaxation, 128 runs (153 atoms): 103 to 1,250 s each on 16 vCPUs (AMD EPYC, Intel Xeon).", "HSE06 single point, 4 runs (153 atoms): 381 to 768 s each on 16 vCPUs (AMD EPYC, Intel Xeon)."]}